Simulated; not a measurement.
{"formula": "Sr3Rh7Zn2", "space_group": "R-3m", "property": "electric field gradients and quadrupole couplings", "method": {"name": "r²SCAN", "program": "dft", "known_error": "In our tests on 74 crystals, 83 quadrupole couplings of various elements lay typically 10% from the measured ones, and within 25% four times in five, though small ones can be far off."}, "notes": ["The gradients are for atoms at rest. Vzz is the tensor's principal value of largest size. A coupling is the size of eQVzz/h, for the isotope's tabulated quadrupole moment Q (Stone, IAEA, INDC(NDS)-0833, 2021). A site's number counts its element's sites in the structure's order."], "caution": "Some of these results are doubtful; see the notes after them.", "structure": {"cell": {"a": 5.463, "c": 25.179}, "sites": [["Sr", "3a", 0, 0, 0], ["Sr", "6c", 0, 0, 0.1401], ["Rh", "3b", 0, 0, 0.5], ["Rh", "18h", 0.1648, 0.8352, 0.2521], ["Zn", "6c", 0, 0, 0.3347]], "relaxed_in": "r²SCAN", "starting_structure": "a calculated one from the Alexandria database"}, "values": {"sites": {"Sr1": {"Vzz_1e21_V_per_m2": 3.65, "asymmetry": 0.0, "isotope": "87Sr", "quadrupole_coupling_size_MHz": 26.9, "highest_NQR_line_MHz": 4.48}, "Sr2": {"Vzz_1e21_V_per_m2": 0.33, "asymmetry": 0.0, "isotope": "87Sr", "quadrupole_coupling_size_MHz": 2.46, "highest_NQR_line_MHz": 0.41}, "Rh1": {"Vzz_1e21_V_per_m2": -0.5, "asymmetry": 0.0}, "Rh2": {"Vzz_1e21_V_per_m2": -3.8, "asymmetry": 0.23}, "Zn": {"Vzz_1e21_V_per_m2": -8.07, "asymmetry": 0.0, "Vzz_axis": "along c", "isotope": "67Zn", "quadrupole_coupling_size_MHz": 23.8, "highest_NQR_line_MHz": 7.14}}}, "ground_state": {"method": "r²SCAN", "program": "dft", "energy_above_hull_meV_per_atom": 0, "magnetic_order": "none"}, "notes_on_the_results": {"notes": ["At Sr1, Sr2, Rh1 and Rh2, a coarser mesh of k-points may change the gradient by up to a quarter, or by 0.04 × 10²¹ V/m² where it is small."]}, "run_times": {"this_property": ["r²SCAN single point with electric field gradients (12 atoms, 864 k-points): 12 s on 16 vCPUs (AMD EPYC).", "r²SCAN single point with electric field gradients (12 atoms, 500 k-points): 20 s on 4 vCPUs (AMD EPYC).", "Together these used 4.5 vCPU-minutes."]}}